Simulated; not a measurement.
{"formula": "ZnIn2Se4", "space_group": "I-4", "property": "piezoelectric response", "method": {"name": "r²SCAN+rVV10, from the Berry phases and stresses of strained cells, the Born charges and the vibrations at Γ, at 0 K, with the response to a field in r²SCAN", "program": "dft", "known_error": "In our tests of r²SCAN on three crystals like wurtzite, d₃₃ was 2 to 20% from the measured one, and a soft crystal's coefficients, or those whose electrons' and atoms' parts largely cancel, can be much further off."}, "notes": ["The coefficients are the independent ones of one domain, in Voigt's notation, with x along a and y in the plane of a and b. e is for a held strain, and d for a free crystal.", "The remaining notes are on the crystal's structure and ground state.", "The gap in r²SCAN+rVV10 is typically 20 to 30% too narrow, by our tests."], "structure": {"cell": {"a": 5.702, "c": 11.535}, "sites": [["Zn", "2a", 0, 0, 0], ["In", "2b", 0, 0, 0.5], ["In", "2c", 0, 0.5, 0.25], ["Se", "8g", 0.2153, 0.2635, 0.8685]], "relaxed_in": "r²SCAN+rVV10", "starting_structure": "a measured one from the Crystallography Open Database"}, "values": {"largest_longitudinal_e_C_per_m2": 0.25, "largest_longitudinal_d_pC_per_N": 4.4, "largest_shear_d_pC_per_N": 8.6, "size_of_hydrostatic_d_pC_per_N": 0.0, "largest_longitudinal_g_mV_m_per_N": 48.1, "largest_thickness_coupling_k2_percent": 0.9, "largest_shear_thickness_coupling_k2_percent": 1.8, "largest_clamped_film_e31f_C_per_m2": 0.25, "largest_harvesting_figure_GPa": 0.7, "e_C_per_m2": {"e14": -0.19, "e15": 0.06, "e31": 0.03, "e36": -0.25}, "d_pC_per_N": {"d14": -6.7, "d15": 2.3, "d31": 1.8, "d36": -7.8}, "elastic_constants_GPa": {"C11": 53.5, "C12": 32.9, "C13": 29.8, "C33": 54.7, "C44": 27.7, "C66": 31.8, "C16": 0.5}}, "ground_state": {"method": "r²SCAN+rVV10", "program": "dft", "energy_above_hull_meV_per_atom": 0, "magnetic_order": "none"}, "notes_on_the_results": {"notes": ["The longitudinal e is largest in size along (x, y, z) = (0.50, 0.65, 0.58), at −0.25 C/m². Of that, +0.59 comes from the electrons with the atoms held, and −0.84 from the atoms' shifts.", "A plate's most nearly longitudinal thickness vibration has a coupling k² of up to 0.9%, with the plate's normal along (x, y, z) = (0.46, 0.67, 0.58). Along it, the static permittivity with the cell held is 10.2, and the stiffness against stretching is 76 GPa. A shear thickness vibration's k² is up to 1.8%, with the normal along (x, y, z) = (−0.09, 0.70, 0.71). Its motion is along (x, y, z) = (0.99, 0.08, 0.12), with an e of 0.22 C/m² in size and a stiffness at zero field of 29.1 GPa. The static permittivity along that normal is 10.3.", "In a film that its substrate holds in the plane, the transverse coefficient e₃₁,f, which is the charge on its faces for a stretch in the plane, is up to 0.25 C/m² in size, with the film's normal along c. With that normal, e₃₁,f is −0.25 C/m² for a stretch along (x, y, z) = (0.66, 0.75, 0.00), against +0.25 for one across that. Of the −0.25, +0.54 comes from the electrons with the atoms held, and −0.79 from the atoms' shifts. The harvesting figure e₃₁,f²/ε is up to 0.7 GPa, with the normal along c, where the film's relative permittivity is 10.6.", "In size, the largest longitudinal d is 4.4 pC/N, along (x, y, z) = (0.46, 0.67, 0.58). The largest voltage coefficient g of a plate with electrodes on its faces, which is d over the free crystal's permittivity, both along its normal, is 48.1 mV m/N, along (x, y, z) = (0.46, 0.68, 0.57). The largest shear coefficient of any cut is 8.6 pC/N in size, with the field along c, and the shear in the plane normal to the field. The crystal isn't polar, so an equal pressure on all sides gives no polarisation."]}, "run_times": {"this_property": ["r²SCAN+rVV10 finite-difference Γ-point phonons with their ground state (7 atoms, 128 k-points): 55 s on 16 vCPUs (AMD EPYC).", "r²SCAN DFPT permittivity and Born charges with their ground state (7 atoms, 128 k-points, 128-point k-mesh for the density and further k-points of its own for the field's response): 40 s on 16 vCPUs (AMD EPYC).", "r²SCAN+rVV10 single point with Berry-phase polarisation, 3 runs (7 atoms, 6×6×6 k-mesh): 59 to 75 s each on 4 vCPUs (AMD EPYC), summing to 3.5 min.", "r²SCAN+rVV10 single point with Berry-phase polarisation, 2 runs (7 atoms, 6×6×6 k-mesh): 32 to 38 s each on 16 vCPUs (AMD EPYC).", "Together these used 58 vCPU-minutes."]}}